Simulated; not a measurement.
{"formula": "TmRu2", "space_group": "P6_3/mmc", "property": "Mössbauer parameters", "of": {"nucleus": "99Ru"}, "method": {"name": "r²SCAN", "program": "our DFT code", "known_error": "In our tests its isomer shifts missed 11 measured ones by 0.06 mm/s on average, of a range of 1.9."}, "notes": ["The parameters are for atoms at rest. Velocities are for the γ ray of 89.4 keV. The coupling is eQVzz, for the excited level's tabulated quadrupole moment Q of +231 mb (Stone, IAEA, INDC(NDS)-0833, 2021). A site's number counts its element's sites in the structure's order.", "The hyperfine field rests on the calculated magnetic order, leaves out its orbital and dipolar parts, which can be as large, and isn't given as a value. In our tests on two oxides, with parallel spins, it was 0.9 and 2.9 times the measured one.", "The isomer shift is against Ru metal, from the density at the nucleus by a straight line that is fitted to the measured shifts of 11 sites. Four of those are complex ions, which we calculated in salts of our own choice. We haven't compared this nucleus's calculated couplings with measured ones. Any hyperfine field from the 4f moments of Tm is left out.", "The remaining notes are on the crystal's structure and ground state.", "Tm is calculated as trivalent, with its 4f electrons held in the core, so their moment and levels are left out. Its PAW file is pslibrary's, regenerated with an added f projector that was set by agreement with VASP."], "caution": "Some of these results are doubtful; see the notes after them.", "values": {"sites": {"Ru1": {"isomer_shift_mm_per_s": 0.03, "quadrupole_coupling_mm_per_s": -0.53, "Vzz_1e21_V_per_m2": -6.81, "asymmetry": 0, "Vzz_axis": "along c", "contact_hyperfine_field_T": null}, "Ru2": {"isomer_shift_mm_per_s": 0.2, "quadrupole_coupling_mm_per_s": null, "contact_hyperfine_field_T": null}}, "mean_isomer_shift_mm_per_s": 0.16}, "structure": {"cell": {"a": 5.182, "c": 8.835}, "sites": [["Tm", "4f", "1/3", "2/3", 0.0676], ["Ru", "2a", 0, 0, 0], ["Ru", "6h", 0.8289, 0.6578, 0.25]], "relaxed_in": "r²SCAN", "starting_structure": "a calculated one from the Materials Project"}, "ground_state": {"method": "r²SCAN", "program": "our DFT code", "energy_above_hull_meV_per_atom": 0, "magnetic_order_without_4f_moments": "ferromagnetic", "kind_of_order_is_decided_in_this_method": false}, "notes_on_the_results": {"notes": ["The run for the nuclei lost most of the crystal's weak moments, so its values aren't those of the magnetic state.", "At Ru1 the calculation gives a contact hyperfine field of zero.", "At Ru2 the quadrupole coupling comes out as 0.11 mm/s in size. That isn't given as a value, since a coarser mesh of k-points changes it by 0.05 mm/s.", "At Ru2 the calculation gives a contact hyperfine field of zero.", "By Löwdin's projections, Ru1's d orbitals hold 7.33 electrons, and dxy + dx²−y² − (dxz + dyz)/2 − dz² is +0.18, with z along the axis of Vzz. These counts move charge from anions to cations, so they compare only between sites with like neighbours, and to about 0.03 electron. A positive imbalance makes Vzz more positive, but uneven p orbitals, which aren't counted, often outweigh it.", "The remaining notes are on the crystal's structure and ground state.", "Learned potentials relaxed some other structures of this formula and put them higher, and DFT didn't calculate them, so one may still be lower.", "DFT often gives a metal weak moments, outside its 4f shells, that the real one lacks, so this one's may not be real."]}, "run_times": {"this_property": ["Our DFT code, r²SCAN single point with electric field gradients, 2 runs (12 atoms, spin-polarised): 35 s (600 k-points) and 58 s (1,152 k-points) on 16 vCPUs (AMD EPYC).", "Our DFT code, r²SCAN single point (12 atoms, 600 k-points, spin-polarised): 39 s on 16 vCPUs (AMD EPYC).", "Together these used 35 vCPU-minutes."]}}